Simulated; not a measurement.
{"formula": "Cu3Ag2Au3", "space_group": "Immm", "property": "Bader charges", "method": {"name": "r²SCAN, with Bader's analysis of the density", "program": "our DFT code", "known_error": "In our tests on over 100 crystals, our DFT code's and VASP's mean charges of an element differed by 0.01 e in the median, and by about 0.3 e at most, in perchlorates, where our DFT code's match a calculation with all the electrons."}, "notes": ["Sites are numbered by element in the order of the structure's list, and are given only where an element's atoms differ by 0.05 e or more.", "A Bader charge is not an oxidation state: in a salt it's usually smaller, and in an alloy it also counts how the atoms share the space.", "Our own script averages the atoms' charges, and gives any maximum of the density on a bond between two like atoms of a non-metal or metalloid to those atoms.", "Electrons between the atoms, as in an electride, count as an atom's unless the density has a maximum there.", "The values leave out spin–orbit coupling."], "values": {"mean_charges_e": {"Cu": 0.33, "Ag": 0.08, "Au": -0.38}, "charges_of_unlike_sites_e": {"Cu1": 0.36, "Cu2": 0.31}, "mean_basin_volumes_Å3": {"Cu": 11.5, "Ag": 15.8, "Au": 18.6}}, "structure": {"cell": {"a": 3.585, "b": 4.104, "c": 16.575}, "sites": [["Cu", "2a", 0, 0, 0], ["Cu", "4j", 0.5, 0, 0.3799], ["Ag", "4i", 0, 0, 0.2562], ["Au", "2c", 0.5, 0.5, 0], ["Au", "4j", 0.5, 0, 0.1205]], "relaxed_in": "r²SCAN", "starting_structure": "a calculated one from the Alexandria database"}, "ground_state": {"method": "r²SCAN", "program": "our DFT code", "energy_above_hull_meV_per_atom": 43, "magnetic_order": "none"}, "run_times": {"this_property": ["Our DFT code, r²SCAN single point with Bader charges (8 atoms, 720 k-points): 24 s on 4 vCPUs (AMD EPYC)."]}}